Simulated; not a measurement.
{"formula": "Ti4PdZn5", "space_group": "P4/mmm", "property": "orbital make-up of the electronic states", "method": {"name": "r²SCAN, with Löwdin's projections of the states", "program": "our DFT code", "known_error": "In our tests on 61 crystals, our DFT code and VASP agreed within 0.05 eV on a centre and 1 point on a share nine times in ten, but another choice of orbitals often changes a share by 10 to 60% of itself, and typically moves a centre by 0.1 eV, or by 0.3 for an early metal's d and 0.7 for a metal's p."}, "notes": ["Our DFT code projects the states on free atoms' orbitals, made orthogonal by Löwdin's method, and our own script averages over energy, so counts and shares are approximate.", "A shell's centre is the mean energy of the middle 80% of its filled states, over all its element's atoms, and its marks are the means around their 10% and 90% points. Its count includes its share of the bonds, so a formally empty shell has one too.", "In our tests against measurement (in arXiv:1505.05245 and arXiv:2007.11150), r²SCAN put the d states of Zn and Cd 1.6 to 3.2 eV too high.", "Energies are from the Fermi level, and states are counted down to −12 eV, or −17 for Ti 3d and Zn 3d. A shell may have gaps between its marks, so its centre is a mean and needn't be a level. Weight in a distant band can pull a mark far out, and the centre too.", "Densities of states are of both spins, and are converged to about 5%, except beside narrow peaks and in dips. Those at the Fermi level are averaged over about 0.1 eV, so beside a steep edge they take in its tail.", "The rest of the states lies in shells that aren't named, such as most elements' outer s, or in no orbital, as between the atoms. Most metals' empty p shells aren't projected on, so their neighbours' counts and shares take in part of that weight.", "The remaining notes are on the crystal's structure and ground state.", "r²SCAN can give a metal moments that are too large, or that the real one lacks, and can choose the wrong order."], "caution": "The crystal's structure or ground state is in some doubt; see the notes after the results.", "values": {"filled_shells": {"Ti 3d": {"electrons_per_atom": 3.2, "centre_eV": -1.54, "lower_mark_eV": -4.7, "upper_mark_eV": -0.4}, "Pd 4d": {"electrons_per_atom": 9.6, "centre_eV": -3.26, "lower_mark_eV": -5.5, "upper_mark_eV": -1.8}, "Zn 3d": {"electrons_per_atom": 9.9, "centre_eV": -7.43, "lower_mark_eV": -7.7, "upper_mark_eV": -7.1}}, "states_at_the_fermi_level_per_eV_per_atom": 0.39, "mean_states_per_eV_per_atom_in_ranges_from_the_fermi_level": {"−1.5 to 0 eV": 0.7, "−0.3 to 0 eV": 0.37, "0 to 0.3 eV": 0.54, "0 to 1.5 eV": 0.91}, "shares_at_the_fermi_level_percent": {"Ti 3d": 77, "Pd 4d": 4, "Zn 3d": 1, "the rest": 18}, "states_at_the_fermi_level_per_eV_per_atom_of_its_element": {"Ti 3d": 0.75, "Pd 4d": 0.17, "Zn 3d": 0.011}}, "structure": {"cell": {"a": 3.099, "c": 15.695}, "sites": [["Ti", "2g", 0, 0, 0.1961], ["Ti", "2g", 0, 0, 0.3998], ["Pd", "1a", 0, 0, 0], ["Zn", "1d", 0.5, 0.5, 0.5], ["Zn", "2h", 0.5, 0.5, 0.0906], ["Zn", "2h", 0.5, 0.5, 0.3]], "relaxed_in": "r²SCAN", "starting_structure": "a calculated one from the Alexandria database"}, "ground_state": {"method": "r²SCAN", "program": "our DFT code", "energy_above_hull_meV_per_atom": 63, "magnetic_order": "antiferromagnetic"}, "notes_on_the_results": {"notes": ["Within 1.5 eV of the Fermi level the density of states, per eV and atom and averaged over about 0.1 eV, is highest (1.18) at the upper end of that range. Within 1.5 eV of the Fermi level it is lowest (0.34) at −0.10 eV.", "The remaining notes are on the crystal's structure and ground state.", "Started from a learned potential's guess instead, DFT relaxes the crystal into another form, with space group P4/mmm and 15.14 Å³ per atom, which is 19 meV per atom lower, and which the energy above the hull doesn't count."]}, "run_times": {"this_property": ["Our DFT code, r²SCAN single point with density of states, 2 runs (10 atoms, 363 k-points, 2,205-point k-mesh for the density of states, spin-polarised): 64 s to 2.1 min each on 16 vCPUs (AMD EPYC)."]}}